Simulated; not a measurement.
{"formula": "MnO(OH)", "space_group": "P2_1/c", "property": "band gap", "method": {"name": "HSE06, without phonons or spin–orbit coupling", "program": "dft", "known_error": "In our tests on 44 magnetic insulators of 3d metals, HSE06 missed the measured gap, mostly an edge of absorption, by 0.7 eV on average, and was usually too wide."}, "notes": ["Whether the gap is direct is judged in the zone of the magnetic cell, which is twice as large as the crystal's primitive cell and folds its bands.", "Excitations within a partly filled d shell can absorb light far below this gap.", "The remaining notes are on the crystal's structure and ground state.", "r²SCAN+U can choose the wrong magnetic order, or give one to a crystal that really has none."], "caution": "The crystal's structure or ground state is in some doubt; see the notes after the results.", "structure": {"cell": {"a": 5.308, "b": 5.3, "c": 5.315, "beta": 114.16}, "sites": [["Mn", "4e", 0.2362, 0.012, 0.2463], ["O", "4e", 0.1252, 0.1253, 0.8798], ["O", "4e", 0.3746, 0.6228, 0.1285], ["H", "4e", 0.2816, 0.5253, 0.2307]], "relaxed_in": "r²SCAN+U (U = 1.7 eV on Mn)", "starting_structure": "a measured one from the Crystallography Open Database"}, "values": {"band_gap_eV": 3.24, "gap_type": "indirect, but nearly direct", "least_direct_gap_eV": 3.25, "sizes_of_the_largest_moments_within_atomic_spheres_μB": {"Mn": 3.32}}, "ground_state": {"method": "r²SCAN+U", "program": "dft", "energy_above_hull_meV_per_atom": 0, "band_gap_eV": 1.77, "magnetic_order": "antiferromagnetic"}, "notes_on_the_results": {"notes": ["The remaining notes are on the crystal's structure and ground state.", "In its magnetic order, a distortion shifts atoms by up to 0.02 Å, which is averaged out in the structure that is given."]}, "run_times": {"this_property": ["HSE06 single point with band energies (32 atoms, 24 k-points, bands at 6 k-points, spin-polarised): 1.7 min on 16 vCPUs (AMD EPYC)."]}}